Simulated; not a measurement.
{"formula": "ZnGaCr4S8", "space_group": "F-43m", "property": "band gap", "method": {"name": "HSE06, without phonons or spin–orbit coupling", "program": "dft", "known_error": "In our tests HSE06 left no gap in two magnets that are measured to have one of about 1 eV or more."}, "notes": ["The calculation keeps the crystal's symmetry, so it could miss a gap that needs orbitals or charges to order, or atoms to pair.", "The remaining notes are on the crystal's structure and ground state.", "Without a U, r²SCAN can turn an insulating sulfide or selenide with moments into a metal, as r²SCAN did GaV₄S₈ in our tests, though most such metals had no gap in HSE06 either.", "r²SCAN can give a metal moments that are too large, or that the real one lacks, and can choose the wrong order."], "values": {"band_gap_eV": 0.0}, "structure": {"cell": {"a": 10.022}, "sites": [["Zn", "4a", 0, 0, 0], ["Ga", "4c", 0.25, 0.25, 0.25], ["Cr", "16e", 0.6268, 0.6268, 0.6268], ["S", "16e", 0.3837, 0.3837, 0.3837], ["S", "16e", 0.866, 0.866, 0.866]], "relaxed_in": "r²SCAN", "starting_structure": "a guess, made by putting other elements into another crystal's structure, and relaxing or resizing it with learned potentials"}, "ground_state": {"method": "r²SCAN", "program": "dft", "energy_above_hull_meV_per_atom": 17, "band_gap_eV": 0.0, "magnetic_order": "ferromagnetic"}, "notes_on_the_results": {"notes": ["Neither spin has a gap at the Fermi level in HSE06.", "The remaining notes are on the crystal's structure and ground state.", "The ground state's Fermi level lies about 1.3 eV above a gap of about 0.4 eV, with 1 electron between them for every 14 atoms."]}, "run_times": {"this_property": ["HSE06 single point with band energies, 2 runs (14 atoms, 4×4×4 k-mesh, bands at 2 k-points, spin-polarised): 46 s to 2.7 min each on 16 vCPUs (AMD EPYC).", "PBEsol+U single point, 3 runs (14 atoms, 2×2×2 k-mesh, spin-polarised): 7 to 18 s each on 4 vCPUs (AMD EPYC), summing to 43 s.", "PBEsol+U search for the lowest filling of the orbitals (14 atoms, 2×2×2 k-mesh, spin-polarised, light settings): 1.8 min on 4 vCPUs (AMD EPYC).", "PBEsol+U single point, 3 runs (14 atoms, 2×2×2 k-mesh, spin-polarised): 8 to 11 s each on 4 vCPUs (AMD EPYC), summing to 29 s.", "Together these used 67 vCPU-minutes."]}}